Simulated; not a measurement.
{"formula": "C32H26CoF6N2O6", "space_group": "P-1", "property": "effective masses", "method": {"name": "r²SCAN+rVV10 without spin–orbit coupling or phonons, as the bare bands' conductivity masses, averaged over each edge's carriers at 300 K", "program": "The DFT code and BoltzTraP2 26.3.1"}, "notes": ["A carrier's mass is the harmonic mean over directions.", "The distance to the next band is the least at one k-point, among the states within 0.1 eV of the edge.", "A density-of-states mass is that of one band with both spins which would hold as many carriers.", "The moments are held in their order, which a real crystal may have lost at 300 K. Another order, even of nearly the same energy, can halve or double a heavy mass.", "Values are capped at 50 mₑ. A heavier mass is only rough, and the interpolation's noise can make it far too light.", "Coordinates of k are in the reciprocal axes of the conventional cell.", "The remaining notes are on the crystal's structure and ground state.", "Without a U, the gap in r²SCAN+rVV10 of a compound with moments on an open d shell can be several times too narrow.", "r²SCAN+rVV10 can choose the wrong magnetic order, or give one to a crystal that really has none."], "caution": "Some of these results are doubtful; see the notes after them.", "values": {"electron_mass_mₑ": "over 50", "electron_masses_by_direction_mₑ": {"at 11° from [1−10]": 25, "at 7° from [110]": "over 50", "at 3° from the normal to the ab plane": "over 50"}, "electron_density_of_states_mass_mₑ": 8.1, "effective_density_of_conduction_states_at_300_K_per_cm3": 5.8e+20, "conduction_bottom_at": "zone-boundary point k = (0, 0.5, 0)", "distance_to_the_next_conduction_band_of_its_spin_eV": 0.11, "distance_to_the_conduction_bottom_of_the_other_spin_eV": 0.17, "hole_mass_mₑ": "over 50", "hole_masses_by_direction_mₑ": {"at 3° from [1−10]": "over 50", "at 24° from [11−1]": "over 50", "at 19° from c": "over 50"}, "hole_density_of_states_mass_mₑ": 13, "effective_density_of_valence_states_at_300_K_per_cm3": 1.2e+21, "valence_top_at": "zone-boundary point k = (0.5, 0.5, 0)", "distance_to_the_next_valence_band_of_its_spin_eV": 0.26, "distance_to_the_valence_top_of_the_other_spin_eV": 0.36}, "structure": {"cell": {"a": 7.3, "b": 9.723, "c": 11.567, "alpha": 67.52, "beta": 85.02, "gamma": 70}, "sites": [["N", "2i", 0.2438, 0.832, 0.9566], ["H", "2i", 0.0203, 0.1653, 0.3762], ["H", "2i", 0.0343, 0.1479, 0.5348], ["H", "2i", 0.0636, 0.7735, 0.87], ["H", "2i", 0.1386, 0.6202, 0.3715], ["H", "2i", 0.2061, 0.0038, 0.4826], ["H", "2i", 0.2664, 0.291, 0.032], ["H", "2i", 0.3084, 0.6138, 0.4974], ["H", "2i", 0.3356, 0.602, 0.7893], ["H", "2i", 0.3331, 0.005, 0.6542], ["H", "2i", 0.3201, 0.4294, 0.1639], ["H", "2i", 0.413, 1.012, 0.2104], ["H", "2i", 0.4453, 0.8762, 0.0391], ["H", "2i", 0.4389, 0.4044, 0.3666], ["Co", "1a", 0, 0, 0], ["C", "2i", 0.0396, 0.2758, 0.7939], ["C", "2i", 0.101, 0.7186, 0.2828], ["C", "2i", 0.1208, 0.4129, 0.7447], ["C", "2i", 0.1185, 0.1286, 0.4562], ["C", "2i", 0.1921, 0.8348, 0.2536], ["C", "2i", 0.2148, 0.7556, 0.8887], ["C", "2i", 0.3404, 0.8166, 0.3423], ["C", "2i", 0.367, 0.6613, 0.8434], ["C", "2i", 0.3843, 0.6986, 0.4628], ["C", "2i", 0.3713, 0.2057, 0.4994], ["C", "2i", 0.4109, 0.0886, 0.6201], ["C", "2i", 0.4278, 0.8129, 0.9836], ["C", "2i", 0.4115, 0.2808, 0.0569], ["C", "2i", 0.4457, 0.9212, 0.3034], ["C", "2i", 0.4424, 0.3567, 0.1297], ["C", "2i", 0.4744, 0.3123, 0.4592], ["O", "2i", 0.1091, 0.1772, 0.9018], ["O", "2i", 0.152, 0.957, 0.1535], ["O", "2i", 0.2386, 0.2253, 0.4156], ["F", "2i", 0.0368, 0.5173, 0.8012], ["F", "2i", 0.09, 0.4946, 0.6206], ["F", "2i", 0.3136, 0.3634, 0.77]], "relaxed_in": "r²SCAN+rVV10", "starting_structure": "a measured one from the Crystallography Open Database"}, "ground_state": {"method": "r²SCAN+rVV10", "program": "dft", "energy_above_hull_meV_per_atom": 281, "magnetic_order": "ferromagnetic", "kind_of_order_is_decided_in_this_method": false}, "notes_on_the_results": {"notes": ["Electrons, whose edge lies at the zone-boundary point k = (0, 0.5, 0): 24.8 mₑ at 11° from [1−10], 78 at 7° from [110] and 170 at 3° from the normal to the ab plane, with a harmonic mean of 51. Their density-of-states mass, that of one band with both spins which would hold as many carriers as all their valleys do, is 8.12 mₑ. At the edge's own wavevector, the next band of its spin lies 0.20 eV higher. Among the states within 0.1 eV of the edge, that vertical distance falls to about 0.11 eV. The other spin's edge lies about 0.17 eV higher.", "The valence band comes within 0.02 eV of its top at the zone-boundary point k = (0, 0.5, 0) too.", "Holes, whose edge lies at the zone-boundary point k = (0.5, 0.5, 0): 830 mₑ at 3° from [1−10], 5700 at 24° from [11−1] and 7500 at 19° from c, with a harmonic mean of 2000. Their band comes within 0.02 eV of that edge at the zone-boundary point k = (0, 0.5, 0), where the gap counts as direct. Their density-of-states mass, that of one band with both spins which would hold as many carriers as all their valleys do, is 13.0 mₑ. At the edge's own wavevector, the next band of its spin lies 0.27 eV lower. Among the states within 0.1 eV of the edge, that vertical distance falls to about 0.26 eV. The other spin's edge lies about 0.36 eV lower.", "HSE06 puts the conduction bottom at zone-boundary point k = (0, 0, 0.5), so the electrons' masses may differ from these.", "HSE06 puts the valence top at zone-boundary point k = (0, 0, 0.5), so the holes' masses may differ from these.", "The gap of these bands, 1.49 eV, is well under HSE06's, 3.29, but HSE06 can overstate the gaps of such compounds, so either may be the nearer.", "The remaining notes are on the crystal's structure and ground state.", "Its volume ends 9% smaller than in the measured structure from which it began. The calculation leaves out thermal and zero-point expansion.", "The magnetic order is undecided, since the lowest states are too close to rank with confidence. The spins lie 7.3 Å or more apart and hardly couple, so they would be paramagnetic at all but the lowest temperatures.", "With one of its ions in another spin state, the crystal lies about as low, and the real one may be in that state."], "on_the_method": {"known_error": "We have no test on magnets or on crystals of molecules or on bands as narrow as its electrons' and holes', whose masses depend strongly on the functional, and whose real carriers often hop as small polarons."}}, "run_times": {"this_property": ["r²SCAN+rVV10 single point with band energies, 4 runs (73 atoms, 72 k-points, spin-polarised): from 2.7 min (bands at 40 k-points) to 6.2 min (bands at 320 k-points) on 16 vCPUs (Intel Xeon), summing to 18 min.", "BoltzTraP2, band interpolation and Boltzmann transport (73 atoms, 8 bands, 50 irreducible k-points): 3 s on 4 vCPUs (AMD EPYC).", "Together these used 4.9 vCPU-hours."]}}